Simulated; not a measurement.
{"formula": "Na2UO4", "space_group": "Pbam", "property": "infrared spectrum", "method": {"name": "r²SCAN, from the harmonic vibrations at Γ and the Born charges", "program": "dft", "known_error": "In our tests of r²SCAN on 200 measured infrared and Raman lines of 41 crystals, half of the frequencies were within 1.6% and nine in ten within 7%, soft ones worst, but no intensity was compared with a measurement."}, "notes": ["By symmetry, the optical modes are 6Ag + 6B1g + 3B2g + 3B3g, seen in Raman spectra alone; 3B1u + 7B2u + 7B3u, seen in infrared spectra alone; and 4Au, seen in neither.", "Only a few kinds of bond are examined in naming a mode's motion, so it may also stretch others.", "The lines are at their harmonic, transverse frequencies. Stability away from Γ wasn't calculated. Intensities are areas, averaged over directions and for a mole of the formula as it's written. A relative one has the largest as 100, and is null where symmetry forbids the line. Brackets give the direction of the field that is absorbed. Only the main shares of the kinetic energy are given.", "In our test on UO₂F₂, two programs' U–O stretches differed by 5 to 7%.", "The values leave out spin–orbit coupling.", "The remaining notes are on the crystal's structure and ground state.", "Where empty 5f levels set the gap, that in r²SCAN can be far narrower than a hybrid functional's, and we haven't tested it against measurement.", "With spin–orbit coupling a gap in r²SCAN is usually too narrow, so it needn't be nearer the real one than the gap without."], "values": {"infrared_active_lines": 17, "strongest_line_cm-1": 383, "its_intensity_km_per_mol": 1432, "total_intensity_km_per_mol": 4390, "highest_polar_longitudinal_frequency_cm-1": 795, "lines": [{"frequency_cm-1": 58, "symmetry": "B2u (∥ b)", "relative_intensity": 0, "raman_active": false, "kinetic_energy": "U 78%, O 17%"}, {"frequency_cm-1": 68, "symmetry": "Au", "relative_intensity": null, "raman_active": false, "kinetic_energy": "U 84%"}, {"frequency_cm-1": 76, "symmetry": "B3u (∥ a)", "relative_intensity": 0, "raman_active": false, "kinetic_energy": "U 81%, O 18%"}, {"frequency_cm-1": 86, "symmetry": "Ag", "relative_intensity": null, "raman_active": true, "kinetic_energy": "O 77%, Na 23%"}, {"frequency_cm-1": 145, "symmetry": "B3g", "relative_intensity": null, "raman_active": true, "kinetic_energy": "Na 97%"}, {"frequency_cm-1": 145, "symmetry": "B2g", "relative_intensity": null, "raman_active": true, "kinetic_energy": "Na 93%"}, {"frequency_cm-1": 150, "symmetry": "Au", "relative_intensity": null, "raman_active": false, "kinetic_energy": "Na 98%"}, {"frequency_cm-1": 154, "symmetry": "B3u (∥ a)", "relative_intensity": 0, "raman_active": false, "kinetic_energy": "Na 95%"}, {"frequency_cm-1": 159, "symmetry": "B1u (∥ c)", "relative_intensity": 0, "raman_active": false, "kinetic_energy": "Na 81%, U 18%"}, {"frequency_cm-1": 161, "symmetry": "B2u (∥ b)", "relative_intensity": 12, "raman_active": false, "kinetic_energy": "Na 81%"}, {"frequency_cm-1": 168, "symmetry": "B1g", "relative_intensity": null, "raman_active": true, "kinetic_energy": "O 96%"}, {"frequency_cm-1": 175, "symmetry": "Ag", "relative_intensity": null, "raman_active": true, "kinetic_energy": "Na 94%"}, {"frequency_cm-1": 188, "symmetry": "B3u (∥ a)", "relative_intensity": 5, "raman_active": false, "kinetic_energy": "Na 79%"}, {"frequency_cm-1": 195, "symmetry": "Ag", "relative_intensity": null, "raman_active": true, "kinetic_energy": "Na 77%, O 23%"}, {"frequency_cm-1": 201, "symmetry": "B1g", "relative_intensity": null, "raman_active": true, "kinetic_energy": "Na 94%"}, {"frequency_cm-1": 233, "symmetry": "B3g", "relative_intensity": null, "raman_active": true, "kinetic_energy": "O 97%", "motion": "stretches U–O"}, {"frequency_cm-1": 239, "symmetry": "B2g", "relative_intensity": null, "raman_active": true, "kinetic_energy": "O 100%", "motion": "stretches U–O"}, {"frequency_cm-1": 241, "symmetry": "B2u (∥ b)", "relative_intensity": 2, "raman_active": false, "kinetic_energy": "Na 91%"}, {"frequency_cm-1": 246, "symmetry": "B1g", "relative_intensity": null, "raman_active": true, "kinetic_energy": "Na 96%"}, {"frequency_cm-1": 257, "symmetry": "B3u (∥ a)", "relative_intensity": 4, "raman_active": false, "kinetic_energy": "O 89%"}, {"frequency_cm-1": 276, "symmetry": "B3g", "relative_intensity": null, "raman_active": true, "kinetic_energy": "O 100%"}, {"frequency_cm-1": 283, "symmetry": "B2g", "relative_intensity": null, "raman_active": true, "kinetic_energy": "O 93%"}, {"frequency_cm-1": 289, "symmetry": "Au", "relative_intensity": null, "raman_active": false, "kinetic_energy": "O 91%"}, {"frequency_cm-1": 293, "symmetry": "B1u (∥ c)", "relative_intensity": 61, "raman_active": false, "kinetic_energy": "O 84%"}, {"frequency_cm-1": 301, "symmetry": "B3u (∥ a)", "relative_intensity": 0, "raman_active": false, "kinetic_energy": "O 89%"}, {"frequency_cm-1": 302, "symmetry": "B2u (∥ b)", "relative_intensity": 1, "raman_active": false, "kinetic_energy": "O 83%"}, {"frequency_cm-1": 319, "symmetry": "B2u (∥ b)", "relative_intensity": 0, "raman_active": false, "kinetic_energy": "O 90%"}, {"frequency_cm-1": 320, "symmetry": "Ag", "relative_intensity": null, "raman_active": true, "kinetic_energy": "O 95%"}, {"frequency_cm-1": 358, "symmetry": "B1g", "relative_intensity": null, "raman_active": true, "kinetic_energy": "O 95%"}, {"frequency_cm-1": 376, "symmetry": "Au", "relative_intensity": null, "raman_active": false, "kinetic_energy": "O 95%", "motion": "stretches U–O"}, {"frequency_cm-1": 383, "symmetry": "B1u (∥ c)", "relative_intensity": 100, "raman_active": false, "kinetic_energy": "O 96%", "motion": "stretches U–O"}, {"frequency_cm-1": 446, "symmetry": "B2u (∥ b)", "relative_intensity": 15, "raman_active": false, "kinetic_energy": "O 89%", "motion": "stretches U–O"}, {"frequency_cm-1": 452, "symmetry": "B3u (∥ a)", "relative_intensity": 32, "raman_active": false, "kinetic_energy": "O 88%", "motion": "stretches U–O"}, {"frequency_cm-1": 511, "symmetry": "Ag", "relative_intensity": null, "raman_active": true, "kinetic_energy": "O 100%", "motion": "stretches U–O"}, {"frequency_cm-1": 552, "symmetry": "B1g", "relative_intensity": null, "raman_active": true, "kinetic_energy": "O 100%", "motion": "stretches U–O"}, {"frequency_cm-1": 683, "symmetry": "B2u (∥ b)", "relative_intensity": 63, "raman_active": false, "kinetic_energy": "O 87%", "motion": "stretches U–O"}, {"frequency_cm-1": 703, "symmetry": "Ag", "relative_intensity": null, "raman_active": true, "kinetic_energy": "O 100%", "motion": "stretches U–O"}, {"frequency_cm-1": 730, "symmetry": "B1g", "relative_intensity": null, "raman_active": true, "kinetic_energy": "O 99%", "motion": "stretches U–O"}, {"frequency_cm-1": 760, "symmetry": "B3u (∥ a)", "relative_intensity": 10, "raman_active": false, "kinetic_energy": "O 87%", "motion": "stretches U–O"}]}, "structure": {"cell": {"a": 5.686, "b": 9.694, "c": 3.51}, "sites": [["Na", "4g", 0.0582, 0.3158, 0], ["U", "2b", 0, 0, 0.5], ["O", "4g", 0.211, 0.0543, 0], ["O", "4h", 0.1459, 0.8216, 0.5]], "relaxed_in": "r²SCAN", "starting_structure": "a calculated one from the Materials Project"}, "ground_state": {"method": "r²SCAN", "program": "dft", "energy_above_hull_meV_per_atom": 0, "magnetic_order": "none"}, "notes_on_the_results": {"notes": ["The Born charges, as means over directions and each element's atoms, are 1.12 for Na, 5.41 for U and −1.91 for O. A line's dipole needn't follow from the mean Born charges, since their principal values run from 3.01 to 8.00 for U and from −3.85 to −0.82 for O."]}, "run_times": {"this_property": ["r²SCAN DFPT Γ-point phonons, permittivity and Born charges with their ground state (14 atoms, 80 k-points, 320-point k-mesh for the field's response in a reduced basis, 840-point k-mesh for the sum of the electric susceptibility): 3.7 min on 16 vCPUs (AMD EPYC)."]}}